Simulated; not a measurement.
{"molecule": "InH2Et", "what": "The cross section and rate for the ionisation of ethyldihydridoindium by electrons, with its polarisability, in the gas", "formula": "C2H7In", "ligands": {"Et": "ethyl"}, "about": "Each species is calculated as one molecule in vacuum, in its lowest form found. Molecules are chosen to fill series, and some have never been made.", "series": ["The ions of MH2Et, in the gas", "The ions of InEtX2, in the gas", "The ions of InH2X, in the gas", "The ions of InHₙEt, in the gas", "The ions of InH₃₋ₙEtₙ, in the gas"], "method": {"structure": "The lowest form found of the neutral, a singlet, from starts that the learned potential OrbMol-v2 proposed. It was relaxed in ωB97X-D3(BJ), in PySCF.", "cross_section": "The binary-encounter-Bethe (BEB) model of Kim and Rudd (Phys. Rev. A 50, 3954), a formula with no fitted constant, on the binding and kinetic energies of Hartree–Fock orbitals from PySCF 2.15.1. Those are in def2-TZVP. The level with the largest share (100%) of the orbital that ωB97X-D3(BJ)'s ion lacks is moved to ωB97M-V's vertical ionisation energy, as is any that lies above that, and the others keep Hartree–Fock's energies, which are often too deep. The rates depend strongly on those levels, so they're rougher than the peak. It's the total over all the ions that a collision gives, but leaves out excitation followed by autoionisation. Orbitals of like energies are listed together. Atoms beyond Ne have that basis uncontracted, and SBKJC core potentials, after Huo and Kim (Chem. Phys. Lett. 319, 576). Ionisation from those cores is left out.", "on_G₀W₀'s_levels": "The same sum, on ωB97X-D3(BJ)'s orbitals in that basis, with their binding energies from PySCF's G₀W₀ (density-fitted, by analytic continuation), and with no level moved. Each estimates a band of the photoelectron spectrum, without spin–orbit coupling, though beyond about 20 eV a real band often breaks up into satellites. Levels that DFT puts deeper than 40 eV only keep DFT's energies, and are marked so. A level's make-up is Löwdin's, in the free atoms' orbitals.", "dipole_and_polarisability": "ωB97M-V without its VV10 term, in PySCF, with all electrons in x2c-TZVPPall and diffuse functions. The polarisability is the electronic part alone, from the dipole in small static fields."}, "checks_against_measurements": ["On 13 measured peak cross sections of main-group molecules (etchants, CO2 and halides of Si, Ga, Ge and Sn), BEB on Hartree–Fock's levels is off by a mean of 1.54 Å² (20.6%), and it misses the limits that were set beforehand (20% in values, 50% in their differences, and 85% of those with the right sign). Its mean signed error is -9.8%, and its largest is 3.71 Å². Its differences between related molecules are 38% off, and 10 of the 11 that are clearly not zero have the right sign. On those 13, BEB on G₀W₀'s levels is off by 22.7%, and misses the limits too. On 7 more (alcohols, oxides of nitrogen and C2H2), which are too few to judge, the two are off by 12.5% and 20.6%, or 16.1% and 19.5% with a rough value for SiMe4.", "The rates, and the cross sections away from the peak, aren't checked.", "On 240 measured photoelectron bands up to 20 eV, of 50 small closed-shell molecules with no metal (matched in order), G₀W₀ is off by a mean of 0.24 eV (1.6%) and at most 1.0 eV, which passes the limit of 3% that was set beforehand. On 58 measured first bands of closed shells, many with heavy atoms, G₀W₀ is off by a mean of 0.15 eV (1.3%) and at most 0.5 eV, which passes the limit of 3% that was set beforehand. Radicals' aren't checked.", "On 16 measured polarisabilities (of hydrides, halides, three metallocenes and OsO4), ωB97M-V is off by a mean of 0.31 Å³ (3.6%), which passes the limit of 6% that was set beforehand, as do its trends. It had no case like this one, so this counts as unchecked."], "vertical_ionisation_energy_eV": {"ωB97M-V": 9.26, "PBE0-D3(BJ)": 9.08, "r²SCAN-D4": 8.95, "B2GP-PLYP-D3(BJ)": 9.22, "CCSD(T)": 9.3}, "Hartree–Fock_orbitals_[binding_eV,kinetic_eV,electrons]": [[9.8, 29.1, 2, "moved to the ionisation energy"], [10.7, 18.9, 2], [13.2, 27.9, 2], [13.7, 28.9, 2], [14.3, 22.5, 2], [15.7, 23.2, 2], [16.2, 24.3, 2], [22.3, 35.3, 2], [26.9, 71.4, 2], [27.6, 119.7, 8], [28.1, 89.5, 2], [97.0, 89.6, 6], [144.3, 59.7, 2], [305.1, 435.9, 4]], "BEB_cross_section_Å²": {"10 eV": 0.124, "12 eV": 0.655, "15 eV": 1.79, "20 eV": 4.21, "30 eV": 7.41, "50 eV": 10.1, "70 eV": 10.6, "100 eV": 10.3, "200 eV": 8.24, "500 eV": 4.94, "1000 eV": 3.04}, "its_peak": {"eV": 72, "Å²": 10.6}, "BEB_rate_coefficient_for_Maxwellian_electrons_m³_per_s": {"kT = 2 eV": {"value": 3.3e-16, "with_the_methods'_highest_and_lowest_ionisation_energies": [3.3e-16, 3.8e-16]}, "kT = 3 eV": {"value": 2.5e-15, "with_the_methods'_highest_and_lowest_ionisation_energies": [2.5e-15, 2.7e-15]}, "kT = 5 eV": {"value": 1.5e-14, "with_the_methods'_highest_and_lowest_ionisation_energies": [1.5e-14, 1.6e-14]}, "kT = 10 eV": {"value": 7.6e-14, "with_the_methods'_highest_and_lowest_ionisation_energies": [7.6e-14, 7.8e-14]}}, "on_G₀W₀'s_levels": {"G₀W₀_levels_[binding_eV,kinetic_eV,electrons,make-up]": [[9.4, 30.0, 2, "54% C 2p, 25% H 1s"], [10.4, 20.0, 2, "66% H 1s, 28% In 5p"], [12.6, 28.5, 2, "51% C 2p, 47% H 1s"], [12.9, 30.9, 2, "67% C 2p, 26% H 1s"], [13.7, 24.0, 2, "36% C 2p, 36% H 1s"], [14.8, 21.9, 2, "46% C 2p, 28% H 1s"], [15.2, 24.8, 2, "64% C 2p, 31% H 1s"], [20.0, 36.8, 2, "37% C 2s, 36% H 1s"], [23.6, 89.1, 2, "61% In 4d, 21% C 2s"], [24.3, 118.3, 8, "97% In 4d"], [24.5, 70.0, 2, "43% In 4d, 36% C 2s"], [84.9, 89.9, 6, "100% In 4p", "DFT's"], [128.0, 60.5, 2, "99% In 4s", "DFT's"], [279.2, 435.5, 4, "99% C 1s", "DFT's"]], "BEB_cross_section_Å²": {"10 eV": 0.0923, "12 eV": 0.675, "15 eV": 2.01, "20 eV": 4.64, "30 eV": 8.21, "50 eV": 11.0, "70 eV": 11.5, "100 eV": 11.2, "200 eV": 8.94, "500 eV": 5.35, "1000 eV": 3.29}, "its_peak": {"eV": 72, "Å²": 11.6}, "BEB_rate_coefficient_for_Maxwellian_electrons_m³_per_s": {"kT = 2 eV": 3.5e-16, "kT = 3 eV": 2.7e-15, "kT = 5 eV": 1.7e-14, "kT = 10 eV": 8.4e-14}, "agreement": "Its first level, at 9.41 eV, is 2% above ωB97M-V's vertical ionisation energy without its spin–orbit shift. Its peak is 9% above that on Hartree–Fock's levels, and its rate at kT = 3 eV is 9% above theirs."}, "in_ωB97M-V": {"dipole_moment_D": 0.78, "mean_polarisability_Å³": 9.76}, "atoms_in_ωB97X-D3(BJ)_Å": "In 0.000 0.000 0.000; H 1.041 0.625 -1.228; H -1.102 -1.272 -0.393; C -0.943 0.105 2.963; C 0.052 0.771 2.009; H -0.763 -0.970 3.046; H -1.974 0.228 2.618; H -0.885 0.525 3.973; H -0.125 1.850 1.955; H 1.076 0.662 2.379", "run_times": ["ωB97X-D3(BJ) relaxations of a neutral species, with its vibrations, and its single points in four functionals and with spin–orbit coupling, and its ions at that structure, its Hartree–Fock orbitals and its dipole in small fields, in PySCF (10 atoms): 377 s on 4 vCPUs (Intel Xeon).", "ωB97X-D3(BJ) single points of a neutral and its cation, with the neutral's Hartree–Fock orbitals and G0W0 levels, in PySCF (10 atoms): 19 s on 4 vCPUs (AMD EPYC)."]}